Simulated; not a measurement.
{"series": "Hf0.5Zr0.5O2 with n Ge on cation sites, in a cell of 32 formula units, as a (001) film at +2% strain", "what_changes": "the number n", "about": "These values are gathered from the members' own records, and the series may have further members that aren't given here. A pair of members is compared in the methods that have both. The methods disagree on it if two put it in opposite orders, each by more than any stated margin, and it's otherwise too close to tell if one is within that margin. Signs are counted likewise. A percentage is null where the mean size is within the margin. Agreement between methods doesn't show that they're right.", "quantities": [{"quantity": "the monoclinic (P2₁/c) phase's energy over that of the polar phase in the film's named orientation, in meV per formula unit", "methods_and_checks": ["DFT, from structures that the learned potential PET-MAD proposed. Each semilocal functional has its own relaxations, and any other method is a single point on those of r²SCAN+rVV10. A film is a bulk cell, strained from its own composition's stress-free polar phase. This phase takes its lowest orientation on that plane in r²SCAN+rVV10, while the polar one that it's set against isn't turned. The other methods mostly keep that orientation, which needn't be their lowest. The nearest checks against measurements follow, for r²SCAN+rVV10. The tetragonal phase's energy over the monoclinic's at 0 K, against the heats of that change in hot HfO2 and ZrO2: 28% too high on 2 values (mark 30%); the change is 98% off. This missed our marks. Whether the dopants with which one lab found a high remanent polarisation (Y, La, Sr, Ba, Nd, Sm and Er) favour polar over monoclinic HfO2, at 6.25%, more than those with a low one (Al, Ga, In, Mg, Co and Ni): 42 of 42 pairs go the right way. This met our marks. The order within either group wasn't tested. Which way HfO2's phases move with more Y, Sr, Ba, Mg or Ce, against experiment: 5 of 6 go the right way. This met our marks. The wrong one is Mg's."], "members": [{"member": "n = 0 (Hf16Zr16O64)", "r²SCAN+rVV10": -70.7, "r²SCAN": -87.9, "PBEsol": -87.8, "LDA": -76.8, "HSE06": -97.8}, {"member": "n = 2 (Hf15Zr15Ge2O64)", "note": "The polar phase isn't kept in r²SCAN.", "r²SCAN+rVV10": -61.3, "PBEsol": -76.9, "LDA": -69.4, "HSE06": -81.8}], "agreement": {"margin": 2.0, "all methods": {"on_each_member's_sign": {"agree": 2, "disagree": 0}, "on_each_pair's_order": {"agree": 1, "disagree": 0}}, "PBEsol against r²SCAN+rVV10": {"on_each_member's_sign": {"agree": 2, "disagree": 0}, "on_each_pair's_order": {"agree": 1, "disagree": 0}, "mean_difference": -16.4, "mean_absolute_difference_as_percent_of_the_mean_size": 24.8, "mean_absolute_difference_in_changes_between_members_as_percent_of_their_mean_size": 16.0}, "LDA against r²SCAN+rVV10": {"on_each_member's_sign": {"agree": 2, "disagree": 0}, "on_each_pair's_order": {"agree": 1, "disagree": 0}, "mean_difference": -7.1, "mean_absolute_difference_as_percent_of_the_mean_size": 10.8, "mean_absolute_difference_in_changes_between_members_as_percent_of_their_mean_size": 21.3}, "HSE06 against r²SCAN+rVV10": {"on_each_member's_sign": {"agree": 2, "disagree": 0}, "on_each_pair's_order": {"agree": 1, "disagree": 0}, "mean_difference": -23.8, "mean_absolute_difference_as_percent_of_the_mean_size": 36.1, "mean_absolute_difference_in_changes_between_members_as_percent_of_their_mean_size": 70.2}}}, {"quantity": "the best-oriented polar phase's energy over that of the polar phase in the film's named orientation, in meV per formula unit", "methods_and_checks": ["DFT, from structures that the learned potential PET-MAD proposed. Each semilocal functional has its own relaxations, and any other method is a single point on those of r²SCAN+rVV10. A film is a bulk cell, strained from its own composition's stress-free polar phase. This phase takes its lowest orientation on that plane in r²SCAN+rVV10, while the polar one that it's set against isn't turned. The other methods mostly keep that orientation, which needn't be their lowest. The nearest checks against measurements follow, for r²SCAN+rVV10. The tetragonal phase's energy over the monoclinic's at 0 K, against the heats of that change in hot HfO2 and ZrO2: 28% too high on 2 values (mark 30%); the change is 98% off. This missed our marks. Whether the dopants with which one lab found a high remanent polarisation (Y, La, Sr, Ba, Nd, Sm and Er) favour polar over monoclinic HfO2, at 6.25%, more than those with a low one (Al, Ga, In, Mg, Co and Ni): 42 of 42 pairs go the right way. This met our marks. The order within either group wasn't tested. Which way HfO2's phases move with more Y, Sr, Ba, Mg or Ce, against experiment: 5 of 6 go the right way. This met our marks. The wrong one is Mg's."], "members": [{"member": "n = 0 (Hf16Zr16O64)", "r²SCAN+rVV10": -12.2, "r²SCAN": -12.3, "PBEsol": -11.0, "LDA": -10.4, "HSE06": -11.6}, {"member": "n = 2 (Hf15Zr15Ge2O64)", "note": "The polar phase isn't kept in r²SCAN.", "r²SCAN+rVV10": -13.2, "PBEsol": -11.7, "LDA": -11.2, "HSE06": -13.2}], "agreement": {"margin": 2.0, "all methods": {"on_each_member's_sign": {"agree": 2, "disagree": 0}, "on_each_pair's_order": {"agree": 0, "disagree": 0, "too_close_to_tell": 1}}, "PBEsol against r²SCAN+rVV10": {"on_each_member's_sign": {"agree": 2, "disagree": 0}, "on_each_pair's_order": {"agree": 0, "disagree": 0, "too_close_to_tell": 1}, "mean_difference": 1.35, "mean_absolute_difference_as_percent_of_the_mean_size": 10.6, "mean_absolute_difference_in_changes_between_members_as_percent_of_their_mean_size": null}, "LDA against r²SCAN+rVV10": {"on_each_member's_sign": {"agree": 2, "disagree": 0}, "on_each_pair's_order": {"agree": 0, "disagree": 0, "too_close_to_tell": 1}, "mean_difference": 1.9, "mean_absolute_difference_as_percent_of_the_mean_size": 15.0, "mean_absolute_difference_in_changes_between_members_as_percent_of_their_mean_size": null}, "HSE06 against r²SCAN+rVV10": {"on_each_member's_sign": {"agree": 2, "disagree": 0}, "on_each_pair's_order": {"agree": 0, "disagree": 0, "too_close_to_tell": 1}, "mean_difference": 0.3, "mean_absolute_difference_as_percent_of_the_mean_size": 2.4, "mean_absolute_difference_in_changes_between_members_as_percent_of_their_mean_size": null}}}, {"quantity": "the polar phase's gap, in eV", "methods_and_checks": ["DFT, from structures that the learned potential PET-MAD proposed. Each semilocal functional has its own relaxations, and any other method is a single point on those of r²SCAN+rVV10. A film is a bulk cell, strained from its own composition's stress-free polar phase. The gap counts a defect's level. The nearest checks against measurements follow. The HSE06 gap, against a film of Hf0.5Zr0.5O2: 6% too high on 1 value (mark 10%). This met our marks."], "members": [{"member": "n = 0 (Hf16Zr16O64)", "r²SCAN+rVV10": 4.56, "r²SCAN": 4.59, "PBEsol": 4.03, "LDA": 4.04, "HSE06": 5.7}, {"member": "n = 2 (Hf15Zr15Ge2O64)", "note": "The polar phase isn't kept in r²SCAN.", "r²SCAN+rVV10": 4.48, "PBEsol": 3.83, "LDA": 3.84, "HSE06": 5.63}], "agreement": {"margin": 0.03, "all methods": {"on_each_member's_sign": {"agree": 2, "disagree": 0}, "on_each_pair's_order": {"agree": 1, "disagree": 0}}, "PBEsol against r²SCAN+rVV10": {"on_each_member's_sign": {"agree": 2, "disagree": 0}, "on_each_pair's_order": {"agree": 1, "disagree": 0}, "mean_difference": -0.59, "mean_absolute_difference_as_percent_of_the_mean_size": 13.1, "mean_absolute_difference_in_changes_between_members_as_percent_of_their_mean_size": 150.0}, "LDA against r²SCAN+rVV10": {"on_each_member's_sign": {"agree": 2, "disagree": 0}, "on_each_pair's_order": {"agree": 1, "disagree": 0}, "mean_difference": -0.58, "mean_absolute_difference_as_percent_of_the_mean_size": 12.8, "mean_absolute_difference_in_changes_between_members_as_percent_of_their_mean_size": 150.0}, "HSE06 against r²SCAN+rVV10": {"on_each_member's_sign": {"agree": 2, "disagree": 0}, "on_each_pair's_order": {"agree": 1, "disagree": 0}, "mean_difference": 1.15, "mean_absolute_difference_as_percent_of_the_mean_size": 25.3, "mean_absolute_difference_in_changes_between_members_as_percent_of_their_mean_size": 12.5}}}, {"quantity": "the barrier to uniform reversal by the tetragonal structure, in meV per formula unit", "methods_and_checks": ["DFT, from structures that the learned potential PET-MAD proposed. Each semilocal functional has its own relaxations, and any other method is a single point on those of r²SCAN+rVV10. A film is a bulk cell, strained from its own composition's stress-free polar phase. A barrier is its top over the starting state, so it leaves out the larger climb from any lower structure on the way. Barriers have no measured values. The nearest checks against measurements follow, for r²SCAN+rVV10. The steepest slope of a uniform reversal's energy against its polarisation, on the route where it's least, against the coercive fields along c of (111) HfO2 films with Ce, Y or Zr: 7.7 times as large on 5 values (mark 50%). This missed our marks. Films switch by nuclei and moving walls."], "members": [{"member": "n = 0 (Hf16Zr16O64)", "note": "Its own record lists a doubt. In r²SCAN the band by the tetragonal structure falls into another phase, and has its top between two forms of that, so its top (46.3 meV per formula unit) isn't counted as this route's barrier. In LDA the band by the tetragonal structure falls into another phase, and has its top between two forms of that, so its top (61.6 meV per formula unit) isn't counted as this route's barrier.", "r²SCAN+rVV10": 61.0, "PBEsol": 60.6, "HSE06": 61.8}, {"member": "n = 2 (Hf15Zr15Ge2O64)", "note": "The polar phase isn't kept in r²SCAN. Its own record lists a doubt. In r²SCAN+rVV10 the band by the tetragonal structure passes through a structure 36 meV per formula unit below both polar states. The barrier that is given counts from the start, and the climb out of that structure is larger.", "r²SCAN+rVV10": 12.6, "PBEsol": 10.6, "LDA": 15.5, "HSE06": 7.1}], "agreement": {"margin": 2.0, "all methods": {"on_each_member's_sign": {"agree": 2, "disagree": 0}, "on_each_pair's_order": {"agree": 1, "disagree": 0}}, "PBEsol against r²SCAN+rVV10": {"on_each_member's_sign": {"agree": 2, "disagree": 0}, "on_each_pair's_order": {"agree": 1, "disagree": 0}, "mean_difference": -1.2, "mean_absolute_difference_as_percent_of_the_mean_size": 3.3, "mean_absolute_difference_in_changes_between_members_as_percent_of_their_mean_size": 3.3}, "HSE06 against r²SCAN+rVV10": {"on_each_member's_sign": {"agree": 2, "disagree": 0}, "on_each_pair's_order": {"agree": 1, "disagree": 0}, "mean_difference": -2.35, "mean_absolute_difference_as_percent_of_the_mean_size": 8.6, "mean_absolute_difference_in_changes_between_members_as_percent_of_their_mean_size": 13.0}}}, {"quantity": "the barrier on the lowest free path found, in meV per formula unit", "methods_and_checks": ["DFT, from structures that the learned potential PET-MAD proposed. Each semilocal functional has its own relaxations, and any other method is a single point on those of r²SCAN+rVV10. A film is a bulk cell, strained from its own composition's stress-free polar phase. A barrier is its top over the starting state, so it leaves out the larger climb from any lower structure on the way. On a free path the rows of atoms needn't reverse in step, so its barrier depends on the cell's size. The main method is r²SCAN+rVV10. The other methods have only the saddle that is highest in the main one. Barriers have no measured values. The nearest checks against measurements follow, for r²SCAN+rVV10. The steepest slope of a uniform reversal's energy against its polarisation, on the route where it's least, against the coercive fields along c of (111) HfO2 films with Ce, Y or Zr: 7.7 times as large on 5 values (mark 50%). This missed our marks. Films switch by nuclei and moving walls."], "members": [{"member": "n = 0 (Hf16Zr16O64)", "note": "Its rows are in step at its top. Its own record lists a doubt. In PET-MAD the free path passes through a structure 68 meV per formula unit below both polar states. The barrier that is given counts from the start, and the climb out of that structure is larger. On the free path HSE06 has only a point at the r²SCAN+rVV10 top, and is much lower there. Its own top may lie elsewhere on that path and be higher.", "r²SCAN+rVV10": 19.9, "r²SCAN": 12.5, "PBEsol": 17.5, "LDA": 27.0, "HSE06": 10.0}, {"member": "n = 2 (Hf15Zr15Ge2O64)", "note": "The polar phase isn't kept in r²SCAN. Its rows are in step at its top. Not every route had a reversed state to search towards. Its own record lists a doubt. In PET-MAD the free path passes through a structure 64 meV per formula unit below both polar states. The barrier that is given counts from the start, and the climb out of that structure is larger. The structure found as the free path's top lies no higher than an end of its path in HSE06 (-1.4 meV per formula unit), so it's no top there, and isn't given as a barrier.", "r²SCAN+rVV10": 0.8, "PBEsol": 0.3, "LDA": 2.6}], "agreement": {"margin": 2.0, "all methods": {"on_each_member's_sign": {"agree": 1, "disagree": 0, "too_close_to_tell": 1}, "on_each_pair's_order": {"agree": 1, "disagree": 0}}, "PBEsol against r²SCAN+rVV10": {"on_each_member's_sign": {"agree": 1, "disagree": 0, "too_close_to_tell": 1}, "on_each_pair's_order": {"agree": 1, "disagree": 0}, "mean_difference": -1.45, "mean_absolute_difference_as_percent_of_the_mean_size": 14.0, "mean_absolute_difference_in_changes_between_members_as_percent_of_their_mean_size": 9.9}, "LDA against r²SCAN+rVV10": {"on_each_member's_sign": {"agree": 1, "disagree": 0, "too_close_to_tell": 1}, "on_each_pair's_order": {"agree": 1, "disagree": 0}, "mean_difference": 4.45, "mean_absolute_difference_as_percent_of_the_mean_size": 43.0, "mean_absolute_difference_in_changes_between_members_as_percent_of_their_mean_size": 27.7}}}, {"quantity": "the polarisation that reverses by the tetragonal structure, in μC/cm²", "methods_and_checks": ["DFT, from structures that the learned potential PET-MAD proposed. Each semilocal functional has its own relaxations, and any other method is a single point on those of r²SCAN+rVV10. A film is a bulk cell, strained from its own composition's stress-free polar phase. The nearest checks against measurements follow, for r²SCAN+rVV10. The polarisation by the tetragonal route, against spontaneous ones inferred from Y-doped HfO2 films: 12% off on 3 values (mark 20%). This met our marks. That polarisation, against √3 times the remanent one of (111) HfO2 films with Ce, Y or Zr: 2.1 times as large on 5 values (mark 20%); the changes are 46% off; 2 of 2 go the right way. This missed our marks. A remanent value counts only the part of a film that is polar and switches."], "members": [{"member": "n = 0 (Hf16Zr16O64)", "r²SCAN+rVV10": 46.0, "r²SCAN": 43.3, "PBEsol": 46.9, "LDA": 50.5}, {"member": "n = 2 (Hf15Zr15Ge2O64)", "note": "The polar phase isn't kept in r²SCAN.", "r²SCAN+rVV10": 36.0, "PBEsol": 37.3, "LDA": 41.6}], "agreement": {"margin": 0.3, "all methods": {"on_each_member's_sign": {"agree": 2, "disagree": 0}, "on_each_pair's_order": {"agree": 1, "disagree": 0}}, "PBEsol against r²SCAN+rVV10": {"on_each_member's_sign": {"agree": 2, "disagree": 0}, "on_each_pair's_order": {"agree": 1, "disagree": 0}, "mean_difference": 1.1, "mean_absolute_difference_as_percent_of_the_mean_size": 2.7, "mean_absolute_difference_in_changes_between_members_as_percent_of_their_mean_size": 4.0}, "LDA against r²SCAN+rVV10": {"on_each_member's_sign": {"agree": 2, "disagree": 0}, "on_each_pair's_order": {"agree": 1, "disagree": 0}, "mean_difference": 5.05, "mean_absolute_difference_as_percent_of_the_mean_size": 12.3, "mean_absolute_difference_in_changes_between_members_as_percent_of_their_mean_size": 11.0}}}]}